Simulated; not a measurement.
{"formula": "Ba3Zn4Al2", "space_group": "C2/m", "property": "electric field gradients and quadrupole couplings", "method": {"name": "r²SCAN", "program": "dft", "known_error": "In our tests on 74 crystals, 83 quadrupole couplings of various elements lay typically 10% from the measured ones, and within 25% four times in five, though small ones can be far off."}, "notes": ["The gradients are for atoms at rest. Vzz is the tensor's principal value of largest size. A coupling is the size of eQVzz/h, for the isotope's tabulated quadrupole moment Q (Stone, IAEA, INDC(NDS)-0833, 2021). A site's number counts its element's sites in the structure's order."], "caution": "Some of these results are doubtful; see the notes after them.", "values": {"sites": {"Ba1": {"Vzz_1e21_V_per_m2": -12.4, "asymmetry": 0.14, "isotope": "137Ba", "quadrupole_coupling_size_MHz": 71.0, "highest_NQR_line_MHz": 35.6}, "Ba2": {"Vzz_1e21_V_per_m2": 0.45, "asymmetry": 0.51, "isotope": "137Ba", "quadrupole_coupling_size_MHz": 2.55, "highest_NQR_line_MHz": 1.33}, "Zn1": {"Vzz_1e21_V_per_m2": 5.88, "asymmetry": 0.71, "isotope": "67Zn", "quadrupole_coupling_size_MHz": 17.3, "highest_NQR_line_MHz": 4.81}, "Zn2": {"Vzz_1e21_V_per_m2": 5.98, "asymmetry": 0.07, "isotope": "67Zn", "quadrupole_coupling_size_MHz": 17.6, "highest_NQR_line_MHz": 5.29}, "Al": {"Vzz_1e21_V_per_m2": 1.06, "asymmetry": 0.71, "Vzz_axis": "at 83° to its shortest bond (to Zn)", "isotope": "27Al", "quadrupole_coupling_size_MHz": 3.76, "highest_NQR_line_MHz": 1.04}}}, "structure": {"cell": {"a": 12.073, "b": 4.442, "c": 9.583, "beta": 100.72}, "sites": [["Ba", "2a", 0, 0, 0], ["Ba", "4i", 0.3896, 0, 0.6122], ["Zn", "4i", 0.1171, 0, 0.6771], ["Zn", "4i", 0.2673, 0, 0.9278], ["Al", "4i", 0.3085, 0, 0.2098]], "relaxed_in": "r²SCAN", "starting_structure": "a calculated one from the Alexandria database"}, "ground_state": {"method": "r²SCAN", "program": "dft", "energy_above_hull_meV_per_atom": 12, "magnetic_order": "none"}, "notes_on_the_results": {"notes": ["By Löwdin's projections, Al's p orbital along the axis of Vzz holds 1.02 electrons, and the two across it 1.05 each on average. These counts move charge from anions to cations, so they compare only between sites with like neighbours, and to about 0.03 electron. In our tests an imbalance of under 0.2 electron followed the gradient poorly.", "At Ba1, Ba2, Zn1 and Zn2, a coarser mesh of k-points may change the gradient by up to a quarter, or by 0.04 × 10²¹ V/m² where it is small."]}, "run_times": {"this_property": ["r²SCAN single point with electric field gradients, 2 runs (9 atoms): 22 s (784 k-points) and 32 s (1,600 k-points) on 16 vCPUs (AMD EPYC).", "r²SCAN single point (9 atoms, 384 k-points): 14 s on 16 vCPUs (AMD EPYC).", "Together these used 18 vCPU-minutes."]}}